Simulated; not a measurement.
{"series": "β-Hydride elimination from X in SiH3X, in the gas", "what_changes": "the ligand X", "about": "These values are gathered from the members' own records, and the series may have further members that aren't given here. A pair of members is compared in the methods that have both. The methods disagree on it if two put it in opposite orders, each by more than any stated margin, and it's otherwise too close to tell if one is within that margin. Signs are counted likewise. A percentage is null where the mean size is within the margin. Agreement between methods doesn't show that they're right.", "quantities": [{"quantity": "the reaction's enthalpy at 298 K, in kJ/mol", "methods_and_checks": ["Single points, in Gaussian bases, on PBE0-D3(BJ) structures, with shared vibrational and spin–orbit terms. CCSD(T) is in a triple-zeta basis, with MP2's correction to quadruple zeta. A member may never have been made. The check that follows covers only the members that are marked as within it. On 16 measured enthalpies of reductive elimination (of H2, CH4, SiH4 or a halogen, mostly from groups 13 and 14), ωB97M-V is off by a mean of 11 kJ/mol (3.7%), and passes the marks that were set beforehand."], "members": [{"member": "SiH3Et (X = Et)", "ωB97M-V": 123.8, "PBE0-D3(BJ)": 137.8, "r²SCAN-D4": 128.9, "ωB97M(2)": 123.8, "CCSD(T)": 117.6}, {"member": "SiH3(nPr) (X = nPr, propyl)", "ωB97M-V": 112.4, "PBE0-D3(BJ)": 123.8, "r²SCAN-D4": 114.7, "ωB97M(2)": 112.9, "CCSD(T)": 108.0}, {"member": "SiH3(iPr) (X = iPr, isopropyl)", "ωB97M-V": 109.4, "PBE0-D3(BJ)": 120.4, "r²SCAN-D4": 111.2, "ωB97M(2)": 109.8, "CCSD(T)": 104.9}, {"member": "SiH3(nBu) (X = nBu, butyl)", "ωB97M-V": 114.7, "PBE0-D3(BJ)": 126.0, "r²SCAN-D4": 116.9, "ωB97M(2)": 115.3, "CCSD(T)": 110.5}, {"member": "SiH3(iBu) (X = iBu, isobutyl)", "ωB97M-V": 102.6, "PBE0-D3(BJ)": 111.5, "r²SCAN-D4": 102.1, "ωB97M(2)": 102.8, "CCSD(T)": 99.1}, {"member": "SiH3(tBu) (X = tBu, tert-butyl)", "ωB97M-V": 99.8, "PBE0-D3(BJ)": 107.8, "r²SCAN-D4": 98.7, "ωB97M(2)": 100.5, "CCSD(T)": 96.6}, {"member": "SiH3(vinyl) (X = vinyl, vinyl)", "ωB97M-V": 173.8, "PBE0-D3(BJ)": 194.0, "r²SCAN-D4": 184.6, "ωB97M(2)": 168.8, "CCSD(T)": 166.5}, {"member": "SiH3(NHMe) (X = NHMe, methylamido)", "ωB97M-V": 149.8, "PBE0-D3(BJ)": 160.0, "r²SCAN-D4": 153.4, "ωB97M(2)": 148.7, "CCSD(T)": 143.7}, {"member": "SiH3(NHEt) (X = NHEt, ethylamido)", "ωB97M-V": 130.3, "PBE0-D3(BJ)": 138.2, "r²SCAN-D4": 130.7, "ωB97M(2)": 130.1, "CCSD(T)": 127.2}, {"member": "SiH3(NHiPr) (X = NHiPr, isopropylamido)", "ωB97M-V": 120.6, "PBE0-D3(BJ)": 126.1, "r²SCAN-D4": 118.5, "ωB97M(2)": 120.7, "CCSD(T)": 118.9}, {"member": "SiH3(NMe2) (X = NMe2, dimethylamido)", "ωB97M-V": 136.7, "PBE0-D3(BJ)": 144.8, "r²SCAN-D4": 136.8, "ωB97M(2)": 135.7, "CCSD(T)": 131.5}, {"member": "SiH3(NEtMe) (X = NEtMe, ethylmethylamido)", "ωB97M-V": 115.8, "PBE0-D3(BJ)": 121.7, "r²SCAN-D4": 112.6, "ωB97M(2)": 115.0, "CCSD(T)": 112.9}, {"member": "SiH3(NEt2) (X = NEt2, diethylamido)", "ωB97M-V": 113.1, "PBE0-D3(BJ)": 119.0, "r²SCAN-D4": 109.5, "ωB97M(2)": 111.8, "CCSD(T)": 110.2}, {"member": "SiH3(NiPr2) (X = NiPr2, diisopropylamido)", "ωB97M-V": 107.8, "PBE0-D3(BJ)": 111.0, "r²SCAN-D4": 101.1, "ωB97M(2)": 105.5, "CCSD(T)": 104.4}, {"member": "SiH3(OMe) (X = OMe, methoxo)", "ωB97M-V": 169.3, "PBE0-D3(BJ)": 174.0, "r²SCAN-D4": 173.1, "ωB97M(2)": 166.9, "CCSD(T)": 167.0}, {"member": "SiH3(OEt) (X = OEt, ethoxo)", "ωB97M-V": 145.7, "PBE0-D3(BJ)": 147.7, "r²SCAN-D4": 145.4, "ωB97M(2)": 144.8, "CCSD(T)": 146.9}, {"member": "SiH3(OiPr) (X = OiPr, isopropoxo)", "ωB97M-V": 130.9, "PBE0-D3(BJ)": 131.0, "r²SCAN-D4": 128.2, "ωB97M(2)": 130.7, "CCSD(T)": 134.1}], "agreement": {"margin": 4.0, "all methods": {"on_each_member's_sign": {"agree": 17, "disagree": 0}, "on_each_pair's_order": {"agree": 112, "disagree": 2, "too_close_to_tell": 22}}, "PBE0-D3(BJ) against ωB97M-V": {"on_each_member's_sign": {"agree": 17, "disagree": 0}, "on_each_pair's_order": {"agree": 116, "disagree": 1, "too_close_to_tell": 19}, "mean_difference": 8.14, "mean_absolute_difference_as_percent_of_the_mean_size": 6.4, "mean_absolute_difference_in_changes_between_members_as_percent_of_their_mean_size": 21.9}, "r²SCAN-D4 against ωB97M-V": {"on_each_member's_sign": {"agree": 17, "disagree": 0}, "on_each_pair's_order": {"agree": 117, "disagree": 0, "too_close_to_tell": 19}, "mean_difference": 0.582, "mean_absolute_difference_as_percent_of_the_mean_size": 2.3, "mean_absolute_difference_in_changes_between_members_as_percent_of_their_mean_size": 18.3}, "ωB97M(2) against ωB97M-V": {"on_each_member's_sign": {"agree": 17, "disagree": 0}, "on_each_pair's_order": {"agree": 121, "disagree": 0, "too_close_to_tell": 15}, "mean_difference": -0.747, "mean_absolute_difference_as_percent_of_the_mean_size": 0.8, "mean_absolute_difference_in_changes_between_members_as_percent_of_their_mean_size": 6.1}, "CCSD(T) against ωB97M-V": {"on_each_member's_sign": {"agree": 17, "disagree": 0}, "on_each_pair's_order": {"agree": 120, "disagree": 0, "too_close_to_tell": 16}, "mean_difference": -3.32, "mean_absolute_difference_as_percent_of_the_mean_size": 3.0, "mean_absolute_difference_in_changes_between_members_as_percent_of_their_mean_size": 11.3}}}, {"quantity": "the saddle point's enthalpy over the separate reactants at 298 K, in kJ/mol", "methods_and_checks": ["Single points, in Gaussian bases, on PBE0-D3(BJ) structures, with shared vibrational and spin–orbit terms. CCSD(T) is in a triple-zeta basis, with MP2's correction to quadruple zeta. A member may never have been made. The check that follows covers only the members that are marked as within it. A check on 9 measured activation energies (of β-hydride elimination from alkyls of B, Al and Ga, and of the decay of SiH4, Si2H6 and GeH4) missed its marks, as only 5 gave a saddle in PBE0. With ωB97M-V added for such saddles, 9 of the same cases give one, and ωB97M-V is off by a mean of 10 kJ/mol (6.3%), and most on Si2H6, whose saddle lies under its products. Its changes between like molecules are 83% off, and too few are clear for a verdict."], "members": [{"member": "SiH3Et (X = Et)", "ωB97M-V": 329.9, "PBE0-D3(BJ)": 319.9, "r²SCAN-D4": 311.8, "ωB97M(2)": 338.8, "CCSD(T)": 335.4}, {"member": "SiH3(nPr) (X = nPr, propyl)", "ωB97M-V": 311.2, "PBE0-D3(BJ)": 300.1, "r²SCAN-D4": 291.2, "ωB97M(2)": 320.2, "CCSD(T)": 318.0}, {"member": "SiH3(iPr) (X = iPr, isopropyl)", "ωB97M-V": 329.6, "PBE0-D3(BJ)": 317.7, "r²SCAN-D4": 309.7, "ωB97M(2)": 338.2, "CCSD(T)": 334.8}, {"member": "SiH3(nBu) (X = nBu, butyl)", "ωB97M-V": 309.0, "PBE0-D3(BJ)": 297.8, "r²SCAN-D4": 289.2, "ωB97M(2)": 318.0, "CCSD(T)": 315.9}, {"member": "SiH3(iBu) (X = iBu, isobutyl)", "ωB97M-V": 293.9, "PBE0-D3(BJ)": 280.8, "r²SCAN-D4": 271.2, "ωB97M(2)": 302.3, "CCSD(T)": 301.5}, {"member": "SiH3(tBu) (X = tBu, tert-butyl)", "PBE0-D3(BJ)": 344.7, "r²SCAN-D4": 338.8, "ωB97M(2)": 367.3, "CCSD(T)": 364.5}, {"member": "SiH3(vinyl) (X = vinyl, vinyl)", "ωB97M-V": 385.3, "PBE0-D3(BJ)": 383.8, "r²SCAN-D4": 377.9, "ωB97M(2)": 393.8, "CCSD(T)": 394.6}, {"member": "SiH3(NHMe) (X = NHMe, methylamido)", "ωB97M-V": 337.7, "PBE0-D3(BJ)": 326.8, "r²SCAN-D4": 317.2, "ωB97M(2)": 344.6, "CCSD(T)": 342.0}, {"member": "SiH3(NHEt) (X = NHEt, ethylamido)", "ωB97M-V": 314.2, "PBE0-D3(BJ)": 300.8, "r²SCAN-D4": 290.4, "ωB97M(2)": 321.6, "CCSD(T)": 320.5}, {"member": "SiH3(NHiPr) (X = NHiPr, isopropylamido)", "ωB97M-V": 299.4, "PBE0-D3(BJ)": 289.1, "r²SCAN-D4": 279.9, "ωB97M(2)": 306.9, "CCSD(T)": 308.6}, {"member": "SiH3(NMe2) (X = NMe2, dimethylamido)", "ωB97M-V": 327.4, "PBE0-D3(BJ)": 315.6, "r²SCAN-D4": 305.6, "ωB97M(2)": 333.4, "CCSD(T)": 330.3}, {"member": "SiH3(NEtMe) (X = NEtMe, ethylmethylamido)", "ωB97M-V": 300.1, "PBE0-D3(BJ)": 287.8, "r²SCAN-D4": 277.2, "ωB97M(2)": 306.6, "CCSD(T)": 306.2}, {"member": "SiH3(NEt2) (X = NEt2, diethylamido)", "ωB97M-V": 297.4, "PBE0-D3(BJ)": 284.5, "r²SCAN-D4": 274.2, "ωB97M(2)": 303.5, "CCSD(T)": 303.1}, {"member": "SiH3(NiPr2) (X = NiPr2, diisopropylamido)", "ωB97M-V": 291.4, "PBE0-D3(BJ)": 279.3, "r²SCAN-D4": 269.6, "ωB97M(2)": 296.2, "CCSD(T)": 296.6}, {"member": "SiH3(OMe) (X = OMe, methoxo)", "ωB97M-V": 307.3, "PBE0-D3(BJ)": 295.4, "r²SCAN-D4": 293.0, "ωB97M(2)": 312.8, "CCSD(T)": 315.6}, {"member": "SiH3(OEt) (X = OEt, ethoxo)", "ωB97M-V": 290.3, "PBE0-D3(BJ)": 278.4, "r²SCAN-D4": 275.0, "ωB97M(2)": 296.1, "CCSD(T)": 299.4}, {"member": "SiH3(OiPr) (X = OiPr, isopropoxo)", "ωB97M-V": 277.3, "PBE0-D3(BJ)": 265.9, "r²SCAN-D4": 261.7, "ωB97M(2)": 283.1, "CCSD(T)": 287.0}]}]}